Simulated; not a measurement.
{"formula": "Cu(VO)2(PO4)2", "space_group": "P2_1/c", "property": "relaxed structure and formation energy", "method": {"name": "r²SCAN+U (U = 1 eV on V)", "program": "dft", "known_error": "On oxides and halides with a U in our tests, it missed measured formation enthalpies by 0.03 eV per atom and volumes by 1% on average. Its competing phases and elements may have used any of our builds. Put on one zero, their energies agreed within 0.13 meV per atom in nine of ten, but about one magnetic run in fifty ended in another state."}, "notes": ["A learned potential took the relaxation's first steps, and DFT finished it. No distortion of lower symmetry was looked for, except any that an order of spins or orbitals brings, so the crystal may be unstable against one.", "The hull is built from a list of measured and predicted phases of these elements, in the same method. Most of those were relaxed by a learned potential and then loosely by DFT, which in a few left the potential's cell as it was.", "The energies of the metals with a U, and of O₂, F₂ and Cl₂, each have a shift that is fitted to measured formation enthalpies.", "A label such as O1 counts that element's sites, in the structure's order.", "The formation energy is relative to fcc Cu, V's fitted energy, black P (measured enthalpies usually start from red P or else from white P, which lies higher) and O₂'s fitted energy.", "r²SCAN binds monovalent Cu in oxides too weakly against divalent Cu and the metal, by about 0.1 eV for each Cu atom in our test against measurement. So it makes Cu₂O unstable against CuO and Cu, though the real one is stable.", "Its gap is called direct or indirect in the zone of the magnetic cell, which is twice as large as the crystal's primitive cell and folds its bands.", "r²SCAN+U can choose the wrong magnetic order, or give one to a crystal that really has none."], "caution": "Some of these results are doubtful; see the notes after them.", "values": {"formation_energy_eV_per_atom": -2.284, "energy_above_hull_meV_per_atom": 0, "band_gap_eV": 0.53, "gap_is_direct": true, "least_direct_gap_eV": 0.53, "density_g_per_cm3": 3.76, "volume_Å3_per_atom": 11.39, "magnetic_order": "antiferromagnetic", "kind_of_order_is_decided_in_this_method": true, "net_moment_μB_per_formula_unit": 0.0, "dimensions_of_bonding": 3, "is_polar": false, "nearest_neighbours_Å": {"P–O": 1.52, "V–O": 1.65, "Cu–O": 1.94}, "neighbours": {"Cu": "6 O (2 at 1.94, 2 at 1.98 and 2 at 2.28 Å) [CuO₆ octahedron, uneven bonds, angles 75 to 105°]", "V": "5 O (1 at 1.65 and 4 at 1.90 to 2.04 Å) [VO₅ square pyramid; 1 more O at 2.46 Å]", "P": "4 O (2 at 1.52, 1 at 1.53 and 1 at 1.57 Å)", "O1": "1 P at 1.57 Å, 1 Cu at 1.98 Å and 1 V at 2.04 Å", "O2": "1 V at 1.65 Å and 1 Cu at 1.94 Å (V–O–Cu 130°)", "O3": "1 P at 1.53 Å, 1 V at 1.98 Å (P–O–V 136°) and 1 Cu at 2.28 Å", "O4 and O5": "1 P at 1.52 Å and 1 V at 1.90 to 1.91 Å (P–O–V 138 to 152°)"}, "shortest_distances_of_other_pairs_Å": {"Cu–V": 2.93, "V–V": 3.85}, "lowest_mixture_of_other_formulas": [{"formula": "V4O5(PO4)2", "space_group": "P1", "share_of_atoms": 0.422, "formation_energy_eV_per_atom": -2.478, "structure_is_from": "the Materials Project"}, {"formula": "Cu3(PO4)2", "space_group": "P-1", "share_of_atoms": 0.289, "formation_energy_eV_per_atom": -1.758, "structure_is_from": "the Materials Project"}, {"formula": "VO(PO4)", "space_group": "P4/n", "share_of_atoms": 0.156, "formation_energy_eV_per_atom": -2.397, "structure_is_from": "the Materials Project"}, {"formula": "VPO4", "space_group": "Cmcm", "share_of_atoms": 0.133, "formation_energy_eV_per_atom": -2.574, "structure_is_from": "the Materials Project"}], "energy_above_that_mixture_meV_per_atom": -13}, "structure": {"cell": {"a": 6.293, "b": 7.111, "c": 7.645, "beta": 92.23}, "sites": [["Cu", "2a", 0, 0, 0], ["V", "4e", 0.2517, 0.2173, 0.3206], ["P", "4e", 0.2535, 0.6225, 0.1209], ["O", "4e", 0.0584, 0.741, 0.6234], ["O", "4e", 0.2245, 0.1472, 0.1146], ["O", "4e", 0.2339, 0.0083, 0.7789], ["O", "4e", 0.2483, 0.5126, 0.9502], ["O", "4e", 0.4504, 0.7469, 0.1389]], "relaxed_in": "r²SCAN+U (U = 1 eV on V)", "before_relaxation": {"source": "a guess, made by putting other elements into another crystal's structure, and relaxing or resizing it with learned potentials", "space_group": "P2_1/c", "cell": {"a": 6.283, "b": 7.245, "c": 7.579, "beta": 92.2}, "sites": [["Cu", "2a", 0, 0, 0], ["V", "4e", 0.2507, 0.2139, 0.3206], ["P", "4e", 0.2513, 0.6166, 0.1244], ["O", "4e", 0.0608, 0.7479, 0.6283], ["O", "4e", 0.2257, 0.1477, 0.1109], ["O", "4e", 0.2311, 0.0172, 0.7794], ["O", "4e", 0.2488, 0.5115, 0.951], ["O", "4e", 0.4504, 0.7355, 0.146]]}}, "notes_on_the_results": {"notes": ["Through its 6 O, Cu shares edges with 2 V, and corners with 2 V and 4 P. Through its 5 O, V shares an edge with 1 Cu, and corners with 1 Cu and 4 P. Through its 4 O, P shares corners with 2 Cu and 4 V.", "Another structure of this formula, one from the Materials Project in space group Pbca, lies 1 meV per atom below the crystal, which counts as a tie, and its volume is about 2% smaller.", "The relaxed crystal is itself among the listed phases, one built by analogy with a form of NiV₂P₂O₁₀.", "Occupations of the d shells' natural orbitals, out of 1 for each spin, with U = 1 eV on V: V, majority 0.98, 0.35, 0.28, 0.27, 0.23 and minority 0.29, 0.24, 0.22, 0.19, 0.10.", "The electrons with a U may settle in several states, and this is the lowest that a search found in this cell.", "The crystal has moments on Cu, which has no U, and in our tests on such compounds the gap in r²SCAN+U was typically a third of HSE06's."]}, "run_times": {"relaxation_and_ground_state": ["The learned potential PET-OMat, first guess at the structure, which DFT may not use (30 atoms): 9 s on 4 vCPUs (Intel Xeon).", "r²SCAN+U single point, 30 runs: from 10 s (30 atoms, 54 k-points, light settings) to 46 s (60 atoms, 64 k-points, spin-polarised) on 16 vCPUs (AMD EPYC), summing to 12 min.", "r²SCAN+U search for the lowest filling of the orbitals, 2 runs (spin-polarised, light settings): 37 s (60 atoms, 4 k-points) and 2.1 min (30 atoms, 8 k-points) on 4 vCPUs (AMD EPYC).", "r²SCAN+U relaxation, 5 runs: from 23 s (30 atoms, 108 k-points, 2 steps) to 2.0 min (60 atoms, 64 k-points, spin-polarised, 6 steps) on 16 vCPUs (AMD EPYC), summing to 4.3 min.", "r²SCAN+U single point with band energies, 2 runs (60 atoms, 64 k-points, spin-polarised): 68 s (bands at 26 k-points) and 2.0 min (bands at 75 k-points) on 16 vCPUs (AMD EPYC).", "Together these used 5.3 vCPU-hours."]}}